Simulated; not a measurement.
{"step": "SiClF3* → SiClF2* + F*", "face": "tetragonal MoSi₂(112)", "about": "Part of a network of reactions for the thermal atomic layer deposition of MoSi2 on itself. The slab was cut from the crystal at rev-vdW-DF2's lattice (a = 3.215, c = 7.867 Å), and is 8.3 Å thick, with its lowest 57% of atoms held and Si outermost. In rev-vdW-DF2 it had the lowest surface energy of 19 endings of 9 low-index faces that aren't polar, each in its smallest cell, at chemical potentials midway between those of the film's equilibria with its two neighbouring solids. In rev-vdW-DF2's tests of this slab with Cl, CO and an adatom, a finer k-mesh than the energies' moved an energy of adsorption by up to 0.02 eV (1.8%), a wider cell (where the site was the same) by 0.03 eV (2.3%), and more held layers by 0.09 eV (7.4%), where the percentages are of those energies' mean size. Its outer atoms shift off their symmetric places, in patterns that lie within 0.02 eV a cell of one another. The film is taken to be this form of the crystal, though it may grow in another, or be amorphous.", "method": "Plane-wave PAW DFT in our DFT code. rev-vdW-DF2 made the structures and vibrations, from starts that learned potentials proposed, and r²SCAN+rVV10, optB88-vdW and RPBE are single points on those structures. optB88-vdW is close kin to rev-vdW-DF2, so their agreement shows little, and RPBE has no dispersion, so it binds large fragments too weakly. A star marks what is adsorbed. Each fragment is alone in its cell on a clean face, where a film that grows is crowded and rough. Energies are electronic, with no zero-point energy unless they say so. The slab is Mo24Si60, with its lowest 48 atoms held, in a cell of 1.24 nm² by 27.5 Å, with a dipole correction. Its k-mesh is 2×2 shifted for structures and 3×3 for energies, which are extrapolated from a Gaussian smearing of 0.2 eV. Each energy had a search for lower electronic states. rev-vdW-DF2's also tested for a magnet, and the other methods have spin only where it found one. Wavenumbers are with the slab held still, so by the reduced mass the stretch of a bond to one of its atoms is too low, by up to about half where that atom is much the lighter. Reactants and products are each at their lowest found, and apart, from runs that aren't among those timed here. For a metal complex that any cycle doses, a whole silane, H2, O2, O3 and N2O, that is only among the forms in which it lands from the gas. Free molecules and solids were relaxed in rev-vdW-DF2 too, in cells and meshes of their own, and each method has one cutoff for them and the slab. Atoms count as bonded within 1.22 times the sum of their covalent radii plus 0.1 Å, and hollows of different stacking aren't told apart.", "search": "The learned potential PET-MAD began 18 scans and 40 guesses with the bonds half made, and refined the lowest, which it also tried at 24 other places. Another learned potential climbed from 32 copies of the lowest tops. DFT tried 2 of the lowest paths, and a lower one may exist. Moves between sites and conformers are taken to be faster than the step. One calculator jumped between all these structures, which is the likely cause of any warning on its trajectory's energy.", "known_errors": ["Against 15 barriers of small molecules on Ru, Rh, Ir and NiAl, derived from measurements (three are those of functionals that match molecular beams, one of them RPBE), the mean absolute error was 0.41 eV (46% of the mean size) in rev-vdW-DF2, 0.50 (55%) in r²SCAN+rVV10, 0.35 (39%) in optB88-vdW and 0.16 (18%) in RPBE. On average rev-vdW-DF2 put the 7 from the gas 0.56 eV (77%) too low, the 5 splittings on the surface 0.29 eV (31%) too low and the 3 recombinations 0.28 eV (22%) too high. In rev-vdW-DF2, 29 differences between them of over 0.2 eV (0.87 on average) were 58% off, and 86% had the right sign. So rev-vdW-DF2 missed our pass mark (0.2 eV and 25%, with differences under 50% off and 85% right in sign). RPBE met it. Trends between faces are barely tested. No measured case had a halogen, a precursor or a large ligand, or was on Mo or a silicide.", "A random 162 steps were searched again on PET-MAD alone, about three times as hard and from another seed. In rev-vdW-DF2 its top was over 0.1 eV lower (about 14% of a typical barrier) in 24, and that much higher in 11. Only 10 of the lower ones were converged saddles that lead to the products, and those were at most 0.5 eV lower.", "As a test of the program alone, VASP made r²SCAN+rVV10 single points on the same structures for 1099 steps of smaller fragments without spin. Its barriers differed from our DFT code's by a mean 0.004 eV (0.6% of their mean size), and by at most 0.03."], "outcome": "On the lowest proposed path DFT couldn't converge this step's saddle, so the barrier is only an estimate, which may be too high or too low. The top is no stationary point: DFT relaxed it with its reacting coordinates held where PET-MAD's path was highest, and with springs on any other bond within the adsorbate that was about to part. ", "reaction_energy_eV": {"rev-vdW-DF2": -1.02, "r²SCAN+rVV10": -1.08, "optB88-vdW": -1.03, "RPBE": -0.98, "range": "0.10 eV, 10% of their mean size (0.06 eV without RPBE)", "signs": "agree"}, "in_rev-vdW-DF2": {"apart": {"SiClF3*": "no bond to the slab", "F*": "F to 1 Si", "SiClF2*": "Si to 1 Si"}, "at_the_top": {"bonds_to_the_slab_Å": {"Si2–Si(s)": [2.42]}, "own_bonds_Å": {"F1–Si2": 1.66, "Si2–F3": 1.77, "Si2–F4": 1.61, "Si2–Cl5": 2.12}, "bader_charge_e": -0.55, "bader_charges_e": {"F1": -0.86, "Si2": 2.73, "F3": -0.85, "F4": -0.84, "Cl5": -0.74}, "work_function_eV": {"clean": 4.58, "with_it": 5.89}, "largest_move_of_a_slab_atom_Å": 0.15, "wavenumbers_cm-1": "33i 24 44 72 103 145 148 258 299 354 389 428 465 713 848", "structure_Å": "F1 0.00 0.00 2.64; Si2 -1.63 0.24 2.41; F3 -3.33 0.38 1.93; F4 -2.08 -0.62 3.70; Cl5 -1.53 2.33 2.68; Si(s) -1.29 -0.53 0.14"}}, "notes": ["SiClF3* is taken as it lands from the gas, with no full bond from its Si to the slab. A form with one may be much lower, and may be the one in which it lands on another face.", "In RPBE the reactant lies above the free molecule at this structure, so that method's rates here mean little."], "run_times": ["a search for a fragment's poses with the learned potential PET-MAD (89 atoms): 539 s on 16 vCPUs (AMD EPYC).", "a search for a step's saddles with the learned potential PET-MAD (89 atoms): 2,577 s on 16 vCPUs (AMD EPYC).", "rev-vdW-DF2 search for a saddle and its ends in our DFT code, with the learned potential PET-MAD choosing the steps, 2 runs (89 atoms): 1,146 to 6,383 s each on 16 vCPUs (AMD EPYC).", "rev-vdW-DF2 relaxation of a slab in our DFT code (84 atoms): 23 s on 16 vCPUs (AMD EPYC).", "rev-vdW-DF2 single point on a slab in our DFT code, with a search for lower electronic states, 3 runs (84 to 89 atoms): 18 to 348 s each on 16 vCPUs (AMD EPYC).", "r²SCAN+rVV10 single point on a slab in our DFT code, with a search for lower electronic states, 2 runs (84 to 89 atoms): 123 to 195 s each on 16 vCPUs (AMD EPYC).", "optB88-vdW single point on a slab in our DFT code, with a search for lower electronic states, 2 runs (84 to 89 atoms): 34 to 58 s each on 16 vCPUs (AMD EPYC).", "RPBE single point on a slab in our DFT code, with a search for lower electronic states, 2 runs (84 to 89 atoms): 23 to 45 s each on 16 vCPUs (AMD EPYC).", "searches for saddles and their ends with a learned potential, and not DFT (89 atoms): 31 s on one shared H100.", "rev-vdW-DF2 force constants of an adsorbate by finite differences in our DFT code (89 atoms): 490 s on 16 vCPUs (AMD EPYC)."]}